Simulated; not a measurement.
{"formula": "Cs3HoEr2S6", "space_group": "C2/m", "property": "refractive index and optical absorption", "method": {"name": "r²SCAN+rVV10 by independent particles, moved to HSE06's gap, without excitons, local fields, phonons or spin–orbit coupling", "program": "our DFT code", "known_error": "We have no test with 4f electrons held in the core, and in our tests on 54 other crystals with direct gaps over 1.2 eV, it missed the refractive index measured below the gap by 3% on average."}, "notes": ["The 4f electrons of Ho and Er are held in the core, so every transition from or to them is missing, and the real crystal can absorb light below these onsets.", "The onsets share the error of HSE06's gap. In our tests on six semiconductors with 4f electrons in the core, HSE06's gap was narrower than the measured one, mostly an edge of absorption, by 0.35 eV on average and by up to 0.6.", "Coordinates of k are in the reciprocal axes of the conventional cell.", "The remaining notes are on the crystal's structure and ground state.", "Ho and Er are calculated as trivalent, with their 4f electrons held in the core, so those moments and levels are left out. Their PAW files are pslibrary's, regenerated with an added f projector that was set by agreement with VASP.", "The gap in r²SCAN+rVV10 is usually too narrow, but the 4f levels that are left out, above all Pr's and Tb's, can really lie inside a wide gap, and make the real one narrower still."], "structure": {"cell": {"a": 6.964, "b": 12.062, "c": 8.34, "beta": 106.16}, "sites": [["Cs", "2a", 0, 0, 0], ["Cs", "4g", 0, 0.3335, 0], ["Ho", "2d", 0, 0.5, 0.5], ["Er", "4h", 0, 0.1667, 0.5], ["S", "4i", 0.226, 0, 0.6815], ["S", "8j", 0.2277, 0.3328, 0.6816]], "relaxed_in": "r²SCAN+rVV10", "starting_structure": "a calculated one from the Alexandria database"}, "values": {"refractive_index_at_long_wavelengths": 2.18, "electronic_permittivity": 4.74, "refractive_index_at_589_nm": 2.27, "refractive_index_at_589_nm_by_polarisation": {"perpendicular to the ab plane": 2.23, "along a": 2.3, "along b": 2.3}, "birefringence_at_long_wavelengths": 0.05, "birefringence_at_589_nm": 0.063, "abbe_number": 16, "onset_of_direct_absorption_at_1_per_μm_eV": 3.63, "onset_above_band_gap_eV": 0.64, "onset_of_direct_absorption_at_10_per_μm_eV": 3.79, "direct_absorption_at_589_nm_per_μm": 0, "efficiency_of_an_ideal_solar_cell_0.5_μm_thick_by_direct_absorption_percent": 0.6}, "ground_state": {"method": "r²SCAN+rVV10", "program": "our DFT code", "energy_above_hull_meV_per_atom": 3, "magnetic_order_without_4f_moments": "none"}, "notes_on_the_results": {"notes": ["Every transition is moved up by 0.62 eV, which makes the least direct gap 3.37 eV, as in HSE06. The band gap in HSE06 is 3.00 eV, and without phonons nothing is absorbed between the two.", "The transition across r²SCAN+rVV10's least direct gap, at a point near k = (0.5, 0.39, −0.5), is forbidden or nearly so: its Kane energy 2|p|²/m is under 0.01 eV. The first transition at that point whose mean Kane energy is 1 eV or more lies 0.30 eV higher.", "The polarisations' onsets lie close together: their spread, from where one reaches 1 per μm to where all do, is 0.04 eV.", "Up to 10 eV, the mean ε₂, smoothed by 0.1 eV, has peaks of 4.8 at 4.8 eV and 8.0 at 7.9 eV.", "Sunlight (AM1.5G) offers 1.9 mA/cm² above the band gap of 3.00 eV, of which a film 500 nm thick on a mirror, with no reflection at its front, absorbs 0.3 by direct transitions. With only the radiative loss of a perfect absorber with that gap, a film's efficiency would be 0.6%. With so indirect a gap a real film also absorbs with a phonon's help, as silicon does, and could be far more efficient."]}, "run_times": {"this_property": ["Our DFT code, HSE06 single point with band energies (12 atoms, 30 k-points, bands at 5 k-points): 2.6 min on 16 vCPUs (Intel Xeon).", "Our DFT code, r²SCAN+rVV10 single point with independent-particle optics (12 atoms, 48 k-points, 123 bands, k·p interpolation between the k-points): 5.4 min on 4 vCPUs (Intel Xeon).", "Our DFT code, r²SCAN+rVV10 single point with independent-particle optics (12 atoms, 48 k-points, 1 k-point for the optics, 41 empty bands): 47 s on 4 vCPUs (Intel Xeon).", "Together these used 66 vCPU-minutes."]}}